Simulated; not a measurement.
{"formula": "Mg2CdO3", "space_group": "Cc", "property": "dielectric response", "method": {"name": "r²SCAN perturbation theory, at 0 K", "program": "dft", "known_error": "In our tests against measurements, in r²SCAN, electronic permittivities of main-group and closed-shell compounds were typically 4% too high (65 crystals), and static ones under 20 were 4% off (85, mostly measured at room temperature)."}, "notes": ["The indices and the reflectance, at normal incidence, hold well below the gap and above the vibrations, and the polarisability is by Clausius and Mossotti's relation. A single permittivity is a mean over directions, and the single index and the reflectance follow from the mean electronic permittivity. The principal indices are listed lowest first, and the birefringence is their spread.", "Tensors have x along a and y in the plane of a and b, and a Born tensor is that of the atom at its site's listed position, with a row for each direction of the field. An element's sites are numbered in the structure's order.", "The listed frequencies are harmonic, at Γ and transverse, with each degenerate set given once. Stability away from Γ wasn't calculated.", "The static permittivity is for a cell that keeps its shape, so it leaves out any part from a piezoelectric strain.", "The remaining notes are on the crystal's structure and ground state.", "The gap of an oxide of Zn, Cd, In or tetravalent Sn in r²SCAN is often half the real one."], "caution": "The crystal's structure or ground state is in some doubt; see the notes after the results.", "structure": {"cell": {"a": 5.773, "b": 10.069, "c": 5.73, "beta": 108.78}, "sites": [["Mg", "4a", 0, 0.0827, 0], ["Mg", "4a", 0.0006, 0.2448, 0.4994], ["Cd", "4a", 0.0028, 0.4135, 0.0071], ["O", "4a", 0.3568, 0.0992, 0.1043], ["O", "4a", 0.362, 0.2666, 0.6335], ["O", "4a", 0.4041, 0.4187, 0.1359]], "relaxed_in": "r²SCAN", "starting_structure": "a calculated one from the Alexandria database"}, "values": {"static_permittivity": 6.88, "electronic_permittivity": 3.5, "ionic_permittivity": 3.39, "refractive_index": 1.87, "principal_refractive_indices": [1.868, 1.87, 1.874], "birefringence": 0.006, "reflectance_below_the_gap": 0.092, "electronic_polarisability_Å3_per_formula_unit": 8.55, "static_permittivity_tensor": [[6.89, 0, -0.18], [0, 6.81, 0], [-0.18, 0, 6.95]], "electronic_permittivity_tensor": [[3.51, 0, 0.01], [0, 3.5, 0], [0.01, 0, 3.49]], "born_charges_e": [{"site": "Mg1", "mean": 1.85, "tensor": [[1.85, 0.19, 0.07], [-0.17, 1.87, 0], [0.08, 0, 1.83]]}, {"site": "Mg2", "mean": 1.86, "tensor": [[1.87, 0.15, -0.03], [-0.2, 1.85, -0.1], [-0.03, 0.11, 1.86]]}, {"site": "Cd", "mean": 2.11, "tensor": [[2.11, -0.03, -0.03], [-0.03, 2.12, -0.1], [-0.04, 0.13, 2.09]]}, {"site": "O1", "mean": -1.99, "tensor": [[-1.88, 0.11, 0.02], [0.1, -1.97, -0.05], [0.03, -0.04, -2.12]]}, {"site": "O2", "mean": -1.91, "tensor": [[-1.89, 0.13, 0.04], [0.08, -2.02, -0.07], [0.06, -0.07, -1.84]]}, {"site": "O3", "mean": -1.91, "tensor": [[-2.06, 0.03, -0.07], [-0.02, -1.85, -0.03], [-0.1, -0.01, -1.83]]}], "infrared_active_frequencies_cm-1": [80, 87, 102, 132, 172, 179, 203, 228, 265, 268, 336, 350, 362, 367, 389, 404, 435, 438, 441, 455, 460, 492, 495, 497, 501, 514, 521, 522, 525, 529, 531, 557, 558], "permittivity_that_each_adds": [0.0, 0.01, 0.0, 0.11, 0.12, 0.1, 0.03, 0.0, 0.06, 0.01, 0.1, 0.02, 0.02, 0.05, 0.47, 0.16, 0.04, 0.2, 0.13, 0.42, 0.01, 0.21, 0.45, 0.03, 0.02, 0.12, 0.08, 0.08, 0.11, 0.04, 0.01, 0.05, 0.14], "other_optical_frequencies_cm-1": [], "highest_polar_longitudinal_frequency_cm-1": 655}, "ground_state": {"method": "r²SCAN", "program": "dft", "energy_above_hull_meV_per_atom": 126, "magnetic_order": "none"}, "notes_on_the_results": {"notes": ["Of the 3.39 that the ions add to the mean permittivity, 0.47 comes from the vibration at 389 cm⁻¹ (kinetic energy 85% O and 10% Mg), 0.45 from that at 495 cm⁻¹ (63% O and 37% Mg) and 0.42 from that at 455 cm⁻¹ (74% O and 25% Mg). The lowest vibration that adds 0.1 or more is at 132 cm⁻¹ (39% Cd, 36% Mg and 24% O), and adds 0.11. The polar vibrations' mean frequency, weighted by what each adds and taken over inverse squares, is 336 cm⁻¹. That leaves out those under 132 cm⁻¹, which together add only 0.01.", "The lowest optical vibration's kinetic energy is 83% Cd and 11% O, and the highest one's 72% O and 28% Mg.", "The remaining notes are on the crystal's structure and ground state.", "Another structure of this formula, one from OQMD in space group P-3m1, lies 72 meV per atom below the crystal."]}, "run_times": {"this_property": ["r²SCAN DFPT Γ-point phonons, permittivity and Born charges with their ground state (12 atoms, 96 k-points, further k-points of its own for the field's response): 75 s on 16 vCPUs (AMD EPYC)."]}}